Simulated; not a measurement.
{"formula": "TiTaSb", "space_group": "I4/mmm", "property": "relaxed structure and formation energy", "method": {"name": "r²SCAN", "program": "dft", "known_error": "On compounds other than oxides and halides in our tests, it missed measured formation enthalpies by 0.06 eV per atom and volumes by 1.6% on average. Its competing phases and elements may have used any of our builds. Put on one zero, their energies agreed within 0.13 meV per atom in nine of ten, but about one magnetic run in fifty ended in another state."}, "notes": ["A learned potential took the relaxation's first steps, and DFT finished it. No distortion of lower symmetry was looked for, except any that an order of spins or orbitals brings, so the crystal may be unstable against one.", "The values with spin–orbit coupling rest on a further run, with no atom moved and the spins started along c. All the others leave it out.", "The hull is built from a list of measured and predicted phases of these elements, in the same method. Most of those were relaxed by a learned potential and then loosely by DFT, which in a few left the potential's cell as it was.", "In our tests the cohesive energies of 22 transition metals missed by 0.4 eV per atom on average, and a compound carries its elements' errors in proportion.", "The states at the Fermi level are averaged over about 0.1 eV.", "The formation energy is relative to ω-Ti (lower in r²SCAN than its usual form), bcc Ta and rhombohedral Sb.", "Our list of phases has no other structure of this formula, so none was compared."], "caution": "Some of these results are doubtful; see the notes after them.", "values": {"formation_energy_eV_per_atom": -0.394, "energy_above_hull_meV_per_atom": 5, "cohesive_energy_eV_per_atom": 5.46, "band_gap_eV": 0.0, "states_at_fermi_level_per_eV_per_atom": 0.54, "unenhanced_sommerfeld_coefficient_mJ_per_K2_per_mol_of_atoms": 1.27, "density_g_per_cm3": 9.93, "volume_Å3_per_atom": 19.54, "magnetic_order": "antiferromagnetic", "kind_of_order_is_decided_in_this_method": true, "net_moment_μB_per_formula_unit": 0.0, "formation_energy_with_spin_orbit_eV_per_atom": -0.395, "band_gap_with_spin_orbit_eV": 0.0, "states_at_fermi_level_with_spin_orbit_per_eV_per_atom": 0.56, "dimensions_of_bonding": 3, "is_polar": false, "nearest_neighbours_Å": {"Ti–Sb": 2.8, "Ta–Ta": 2.86}, "neighbours": {"Ti": "5 Sb (1 at 2.80 and 4 at 2.87 Å) and 4 Ta at 3.02 Å", "Ta": "4 Ta at 2.86 Å, 4 Sb at 2.92 Å and 4 Ti at 3.02 Å [cuboctahedron]", "Sb": "5 Ti (1 at 2.80 and 4 at 2.87 Å) and 4 Ta at 2.92 Å"}, "shortest_distances_of_other_pairs_Å": {"Ti–Ti": 3.91}, "lowest_mixture_of_other_formulas": [{"formula": "Ta7Sb", "space_group": "F4_132", "share_of_atoms": 0.381, "formation_energy_eV_per_atom": -0.125, "structure_is_from": "our own calculations"}, {"formula": "TiSb", "space_group": "P6_3/mmc", "share_of_atoms": 0.349, "formation_energy_eV_per_atom": -0.567, "structure_is_from": "the Materials Project"}, {"formula": "Ti10Sb7", "space_group": "P-31m", "share_of_atoms": 0.27, "formation_energy_eV_per_atom": -0.566, "structure_is_by_analogy": true}], "energy_above_that_mixture_meV_per_atom": 5}, "structure": {"cell": {"a": 4.048, "c": 14.309}, "sites": [["Ti", "4e", 0, 0, 0.1568], ["Ta", "4c", 0, 0.5, 0], ["Sb", "4e", 0, 0, 0.3526]], "relaxed_in": "r²SCAN", "before_relaxation": {"source": "a calculated one from the Alexandria database", "space_group": "I4/mmm", "cell": {"a": 4.051, "c": 14.391}, "sites": [["Ti", "4e", 0, 0, 0.1572], ["Ta", "4c", 0, 0.5, 0], ["Sb", "4e", 0, 0, 0.352]]}}, "notes_on_the_results": {"notes": ["The relaxed crystal is itself among the listed phases, one from Alexandria.", "Only some starts reach its moments, and DFT often gives such a metal moments that the real one lacks, so this one's may not be real."]}, "run_times": {"relaxation_and_ground_state": ["The learned potential PET-MAD, first guess at the structure, which DFT may not use (6 atoms): 12 s on 4 vCPUs (AMD EPYC).", "r²SCAN single point, 12 runs: from 7 s (6 atoms, 288 k-points, light settings) to 29 s (12 atoms, 144 k-points, spin-polarised, light settings) on 4 vCPUs (AMD EPYC), summing to 2.8 min.", "r²SCAN single point, 3 runs (12 atoms, spin-polarised): from 11 s (144 k-points, light settings) to 23 s (400 k-points) on 16 vCPUs (AMD EPYC), summing to 50 s.", "r²SCAN relaxation, 2 runs (6 atoms, 400 k-points, 6 steps): 15 to 16 s each on 4 vCPUs (AMD EPYC).", "r²SCAN relaxation (12 atoms, 160 k-points, spin-polarised, 6 steps): 19 s on 16 vCPUs (AMD EPYC).", "r²SCAN single point with band energies (12 atoms, 400 k-points, bands at 173 k-points, spin-polarised): 43 s on 16 vCPUs (AMD EPYC).", "r²SCAN single point with density of states (12 atoms, 90 k-points, 720-point k-mesh for the density of states, spin-polarised): 20 s on 16 vCPUs (AMD EPYC).", "r²SCAN+SOC single point with density of states (12 atoms, 90 k-points, 720-point k-mesh for the density of states): 57 s on 16 vCPUs (AMD EPYC).", "Together these used 64 vCPU-minutes."]}}